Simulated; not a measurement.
{"material": "amorphous Si₆₃Sr₃₇ oxide", "family": "silicate glasses and oxynitrides", "design": {"base": "Si", "second": "Sr", "second_percent": 37, "third": null, "third_percent": 0, "fourth": null, "fourth_percent": 0, "nitrogen": 0}, "nominal_atomic_percent": {"O": 61.98, "Si": 23.95, "Sr": 14.07}, "method": "One cell of this glass, which learned potentials quenched from the melt and DFT then relaxed. One cell's values scatter about the glass's. Springs kept the hot anions from pairing. So fast a quench leaves more disorder than a real glass has, and the composition may really crystallise or unmix. VASP then calculated the cells in r²SCAN+rVV10 at one k-point, without spin. A cell counts as relaxed if no force is over 0.15 eV/Å. A learned potential proposes how the ions follow a strain or a field, and directions in which it slides are pinned. That can leave one cell's modulus a fifth too high. The moduli are Voigt's averages, an upper bound. Neighbours are counted within 1.32 times the cation's usual distance to its three nearest anions, and their means are over the cations. The mean bond length averages each kind of bond's median. The formation energy is from the elements' crystals and molecules, whose runs had their own cutoff and k-meshes, with no correction. The electrons' responses are plain r²SCAN's. The spectrum is of independent electrons on a finer mesh, with the empty bands raised by HSE06's shift. Tauc's line is fitted where α is 30,000 to 200,000 per cm, and no gap is given where it ends well below the cells' lowest transitions. The index is at 633 nm, from ε∞ in a finite field, with that spectrum's dispersion.", "check_against_measurements": {"summary": "Against measurements on dense films and bulk glasses of oxides and oxynitrides, this method's mean error, and its root-mean-square error in a change, were: density 1% low and 5% (45 cases); Young's modulus 18% low and 21% (29 cases); index 1% high and 3% (34 cases); dielectric constant κ 3% low and 37% (76 cases); Tauc gap 13% low and 23% (31 cases, and 1 with no value). Over amorphous materials of all sorts, they were 1% high and 2% for 50 bond lengths, and 1% high and 13% for 53 coordination numbers. No formation energy or thermal conductivity was compared.", "properties": {"density": {"bar": "met", "least_change_taken_as_resolved": "12%"}, "Young's modulus": {"bar": "missed, with an error in a change of 21% (23% among films), against a bar of 11% and 64% for predicting no change", "least_change_taken_as_resolved": "26%"}, "refractive index": {"bar": "missed, with an error in a change of 4.1% among films, against a bar of 3.5% and 19% for predicting no change", "least_change_taken_as_resolved": "7%"}, "dielectric constant κ": {"bar": "missed, with an error in a change of 37% (45% among films), against a bar of 15% and 90% for predicting no change", "least_change_taken_as_resolved": "57%"}, "Tauc gap": {"bar": "missed, with an error in a change of 23%, against a bar of 9% and 39% for predicting no change", "least_change_taken_as_resolved": "26%"}, "mean bond length": {"bar": "missed, with an error in a change of 2.7% among films, against a bar of 2% and 22% for predicting no change", "least_change_taken_as_resolved": "4%"}, "mean coordination number": {"bar": "missed, with an error in a change of 13% (15% among films), against a bar of 10% and 69% for predicting no change", "least_change_taken_as_resolved": "17%"}}}, "atoms_in_the_cell": {"O": 62, "Si": 24, "Sr": 14}, "density_g_per_cm3": 3.318, "youngs_modulus_gpa": 61.037, "mean_coordination": 4.974, "mean_bond_length_angstrom": 2.101, "formation_energy_ev_per_atom": -3.141, "static_dielectric_constant": 7.275, "refractive_index": 1.607, "tauc_gap_ev": 6.121, "bulk_modulus_gpa": 49.88, "shear_modulus_gpa": 23.547, "electronic_dielectric_constant": 2.543, "hse06_gap_between_levels_at_gamma_ev": 5.661, "failures": [], "structure_from_the_learned_potential": {"cubic_cell_side_angstrom": 11.372, "positions_angstrom": {"O": [[3.675, 6.019, 8.895], [2.811, 10.521, 4.882], [8.33, 1.776, 2.783], [4.832, 8.001, 1.511], [4.388, 4.979, 0.738], [3.617, 8.454, 7.966], [3.56, 1.548, 8.656], [9.902, 9.278, 4.778], [11.233, 7.056, 0.352], [4.493, 6.584, 6.372], [9.399, 10.643, 9.33], [10.428, 10.648, 6.925], [5.212, 4.329, 7.499], [2.281, 7.098, 1.092], [1.014, 3.597, 2.587], [8.921, 6.38, 1.537], [0.751, 10.063, 3.398], [2.847, 2.076, 11.253], [3.93, 1.653, 5.138], [6.239, 7.573, 8.035], [7.551, 2.072, 9.087], [6.279, 11.243, 4.968], [5.169, 11.263, 1.846], [4.4, 0.091, 10.724], [6.65, 7.157, 10.989], [9.258, 8.815, 0.232], [10.453, 8.197, 2.546], [9.768, 10.865, 2.667], [9.435, 6.76, 6.804], [3.072, 8.762, 3.054], [10.78, 1.806, 3.746], [1.379, 8.039, 4.975], [7.895, 9.86, 6.516], [10.984, 4.031, 11.001], [7.549, 3.352, 0.06], [0.381, 1.249, 1.358], [0.625, 6.5, 7.306], [6.949, 0.715, 11.341], [8.14, 2.97, 6.698], [5.338, 2.519, 10.306], [8.605, 5.487, 3.956], [9.125, 0.394, 5.033], [6.515, 5.527, 2.302], [1.5, 1.077, 6.075], [9.923, 3.211, 8.653], [7.419, 7.836, 3.322], [5.408, 8.988, 5.926], [2.674, 4.802, 6.78], [0.866, 4.235, 8.616], [4.764, 3.733, 3.14], [4.211, 8.144, 10.456], [1.775, 7.575, 9.933], [5.655, 10.947, 7.622], [6.183, 9.635, 11.352], [0.358, 4.3, 5.875], [0.68, 10.626, 9.021], [10.299, 5.889, 9.195], [3.877, 6.142, 3.02], [1.129, 9.463, 0.43], [2.028, 1.317, 3.422], [10.508, 8.453, 8.487], [7.772, 4.742, 8.639]], "Si": [[4.963, 5.032, 2.225], [3.268, 7.559, 9.311], [0.689, 2.026, 2.707], [4.059, 5.381, 7.401], [10.805, 4.351, 9.468], [3.94, 1.632, 10.189], [9.42, 0.9, 3.494], [3.44, 7.442, 2.154], [6.928, 2.17, 10.598], [10.648, 10.121, 8.492], [10.568, 9.596, 3.322], [5.011, 7.956, 7.125], [2.57, 0.817, 4.93], [8.309, 3.304, 8.26], [9.274, 10.347, 5.841], [5.678, 11.136, 0.327], [5.522, 8.14, 0.037], [6.308, 10.371, 6.309], [1.961, 9.258, 4.204], [7.817, 6.38, 2.86], [9.868, 7.64, 1.072], [1.221, 7.923, 0.091], [10.526, 6.92, 7.952], [1.082, 4.935, 7.151]], "Sr": [[10.463, 10.969, 0.047], [10.733, 6.57, 4.799], [10.676, 2.077, 6.414], [5.708, 9.367, 3.448], [7.935, 8.706, 9.468], [2.738, 3.928, 4.398], [1.982, 4.24, 0.352], [5.941, 1.686, 3.39], [2.679, 10.91, 7.781], [7.372, 5.579, 6.382], [5.526, 1.94, 7.203], [2.504, 11.323, 1.187], [5.973, 5.071, 10.164], [9.35, 3.825, 1.496]]}}, "structure_relaxed_by_dft": {"cubic_cell_side_angstrom": 11.312, "positions_angstrom": {"O": [[3.641, 5.96, 8.828], [2.824, 10.481, 4.855], [8.27, 1.757, 2.763], [4.813, 7.949, 1.505], [4.35, 5.043, 0.662], [3.588, 8.398, 7.906], [3.56, 1.623, 8.59], [9.838, 9.19, 4.75], [11.13, 7.027, 0.305], [4.432, 6.53, 6.3], [9.342, 10.598, 9.254], [10.416, 10.565, 6.877], [5.241, 4.309, 7.442], [2.229, 7.075, 1.096], [0.957, 3.63, 2.596], [8.84, 6.35, 1.518], [0.749, 10.029, 3.394], [2.811, 2.088, 11.204], [3.932, 1.671, 5.112], [6.194, 7.481, 7.969], [7.487, 2.077, 9.038], [6.262, 11.195, 4.964], [5.11, 11.201, 1.822], [4.367, 0.11, 10.632], [6.662, 7.109, 10.943], [9.155, 8.806, 0.255], [10.418, 8.132, 2.523], [9.703, 10.796, 2.658], [9.446, 6.751, 6.747], [3.058, 8.725, 3.038], [10.708, 1.802, 3.756], [1.373, 7.996, 4.965], [7.858, 9.781, 6.52], [10.904, 4.008, 10.982], [7.553, 3.357, 0.072], [0.355, 1.267, 1.363], [0.692, 6.447, 7.297], [6.92, 0.715, 11.286], [8.104, 2.939, 6.641], [5.306, 2.545, 10.321], [8.577, 5.414, 3.911], [9.064, 0.368, 5.023], [6.453, 5.48, 2.314], [1.508, 1.075, 6.075], [9.875, 3.17, 8.62], [7.376, 7.783, 3.346], [5.38, 8.929, 5.877], [2.677, 4.689, 6.747], [0.882, 4.177, 8.61], [4.66, 3.658, 2.993], [4.204, 8.066, 10.388], [1.755, 7.541, 9.874], [5.601, 10.863, 7.609], [6.144, 9.583, 11.268], [0.337, 4.249, 5.869], [0.7, 10.615, 9.003], [10.261, 5.849, 9.141], [3.826, 6.086, 2.998], [1.081, 9.437, 0.428], [2.012, 1.355, 3.423], [10.506, 8.41, 8.479], [7.77, 4.742, 8.572]], "Si": [[4.903, 5.002, 2.159], [3.242, 7.5, 9.249], [0.664, 2.047, 2.711], [4.047, 5.319, 7.344], [10.745, 4.312, 9.441], [3.912, 1.669, 10.134], [9.357, 0.886, 3.489], [3.411, 7.402, 2.14], [6.899, 2.182, 10.565], [10.624, 10.079, 8.457], [10.516, 9.529, 3.307], [4.967, 7.892, 7.059], [2.57, 0.831, 4.92], [8.269, 3.286, 8.202], [9.234, 10.258, 5.824], [5.637, 11.079, 0.304], [5.512, 8.077, 0.034], [6.277, 10.301, 6.294], [1.961, 9.22, 4.194], [7.762, 6.332, 2.849], [9.784, 7.61, 1.057], [1.181, 7.896, 0.08], [10.526, 6.889, 7.914], [1.096, 4.865, 7.139]], "Sr": [[10.341, 10.952, 0.056], [10.721, 6.474, 4.744], [10.629, 2.025, 6.409], [5.679, 9.335, 3.42], [7.907, 8.645, 9.392], [2.721, 3.908, 4.357], [1.952, 4.248, 0.342], [5.897, 1.677, 3.358], [2.711, 10.876, 7.78], [7.376, 5.585, 6.336], [5.528, 1.926, 7.126], [2.474, 11.278, 1.19], [5.957, 5.065, 10.063], [9.313, 3.828, 1.564]]}}, "run_times": ["melt and quench on the learned potential PET-MAD-S 1.6 (with VASP's single points, to correct its pressure), 6 runs (100 atoms): 5,838 to 7,046 s each on 4 vCPUs (AMD EPYC).", "r²SCAN+rVV10 relaxation in VASP, 6 runs (100 atoms): 543 to 1,785 s each on 16 vCPUs (AMD EPYC, Intel Xeon).", "r²SCAN response to a field in VASP, 4 runs (100 atoms): 1,488 to 2,584 s each on 16 vCPUs (AMD EPYC).", "r²SCAN+rVV10 force constants in VASP, 4 runs (100 atoms): 424 to 772 s each on 16 vCPUs (AMD EPYC, Intel Xeon).", "r²SCAN+rVV10 elastic constants in VASP, 6 runs (100 atoms): 705 to 1,456 s each on 16 vCPUs (AMD EPYC, Intel Xeon).", "HSE06 levels in VASP, 4 runs (100 atoms): 185 to 322 s each on 16 vCPUs (AMD EPYC, Intel Xeon).", "r²SCAN optical spectrum in VASP, 4 runs (100 atoms): 550 to 1,134 s each on 16 vCPUs (AMD EPYC).", "r²SCAN response to a field in VASP (again, by damped steps, as the Born charges had missed their sum rule) (100 atoms): 1,092 s on 16 vCPUs (Intel Xeon)."]}